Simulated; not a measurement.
{"formula": "Ba2Ag4Au3In", "space_group": "P-4m2", "property": "Bader charges", "method": {"name": "r²SCAN, with Bader's analysis of the density", "program": "our DFT code", "known_error": "In our tests on over 100 crystals, our DFT code's and VASP's mean charges of an element differed by 0.01 e in the median, and by about 0.3 e at most, in perchlorates, where our DFT code's match a calculation with all the electrons."}, "notes": ["Sites are numbered by element in the order of the structure's list, and are given only where an element's atoms differ by 0.05 e or more.", "A Bader charge is not an oxidation state: in a salt it's usually smaller, and in an alloy it also counts how the atoms share the space.", "Our own script averages the atoms' charges, and gives any maximum of the density on a bond between two like atoms of a non-metal or metalloid to those atoms.", "Electrons between the atoms, as in an electride, count as an atom's unless the density has a maximum there.", "The values leave out spin–orbit coupling."], "values": {"mean_charges_e": {"Ba": 1.34, "Ag": -0.19, "Au": -0.74, "In": 0.32}, "charges_of_unlike_sites_e": {"Ag1": -0.05, "Ag2": -0.04, "Ag3": -0.34, "Au1": -0.67, "Au2": -0.77}, "mean_basin_volumes_Å3": {"Ba": 26.7, "Ag": 22.3, "Au": 27.2, "In": 23.5}}, "structure": {"cell": {"a": 4.457, "c": 12.471}, "sites": [["Ba", "2g", 0, 0.5, 0.2403], ["Ag", "1a", 0, 0, 0], ["Ag", "1b", 0.5, 0.5, 0], ["Ag", "2g", 0, 0.5, 0.6405], ["Au", "1c", 0.5, 0.5, 0.5], ["Au", "2g", 0, 0.5, 0.8604], ["In", "1d", 0, 0, 0.5]], "relaxed_in": "r²SCAN", "starting_structure": "a calculated one from the Alexandria database"}, "ground_state": {"method": "r²SCAN", "program": "our DFT code", "energy_above_hull_meV_per_atom": 76, "magnetic_order": "none"}, "run_times": {"this_property": ["Our DFT code, r²SCAN single point with Bader charges (10 atoms, 384 k-points): 44 s on 4 vCPUs (AMD EPYC)."]}}